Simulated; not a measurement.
{"formula": "CeThN2Te", "space_group": "I4mm", "property": "spin–orbit splittings at the band edges", "method": {"name": "r²SCAN with spin–orbit coupling", "program": "dft", "known_error": "In our tests on 11 semiconductors with no atom heavier than tellurium, r²SCAN's split-off energies were typically 5% under the measured ones (in Carrier and Wei, arXiv:cond-mat/0403409), while its gaps are usually too narrow, and its spin splittings have had only one test against measurement (Sakano et al., arXiv:1205.3005)."}, "notes": ["The bands, and so the gap, were made self-consistent with spin–orbit coupling, with no atom moved.", "Coordinates of k are in the reciprocal axes of the conventional cell.", "The remaining notes are on the crystal's structure and ground state.", "With spin–orbit coupling a gap in r²SCAN is usually too narrow, so it needn't be nearer the real one than the gap without."], "caution": "Some of these results are doubtful; see the notes after them.", "structure": {"cell": {"a": 4.054, "c": 12.987}, "sites": [["Ce", "2a", 0, 0, 0], ["Th", "2a", 0, 0, 0.3276], ["N", "4b", 0, 0.5, 0.4174], ["Te", "2a", 0, 0, 0.6645]], "relaxed_in": "r²SCAN", "starting_structure": "a calculated one from the Alexandria database"}, "values": {"r²SCAN_gap_without_the_coupling_eV": 0.89, "r²SCAN_gap_with_the_coupling_eV": 0.56, "valence_top_at": "Γ", "conduction_bottom_at": "near k = (0.19, 0.17, 0.03)", "valence_spin_splitting_meV": 0, "valence_spin_splitting_coefficient_α_eV_Å": 0.11, "conduction_spin_splitting_meV": 110}, "ground_state": {"method": "r²SCAN", "program": "dft", "energy_above_hull_meV_per_atom": 5, "magnetic_order": "none"}, "notes_on_the_results": {"notes": ["r²SCAN's gap with the coupling, 0.56 eV, is well under HSE06's with spin–orbit coupling, 1.26, which can make the spin splittings many times too large.", "Without the coupling, the valence edge at Γ has three levels within 737 meV. With it, the second pair of levels there lies 336 meV lower than the first, and the third 1.08 eV lower. The closest fit to one threefold level has a split-off energy of 621 meV. That doesn't count as a value, since levels so far apart may be unrelated, and fit by chance.", "Without the coupling, the conduction edge isn't a threefold level that lies clear of the other bands, so it gets no split-off energy.", "Spins at the valence edge: the band's two branches lie within 1 meV of each other. Near Γ they part by 2αk, with a linear coefficient α of 0.11 eV Å across [0 0 1] and next to nothing along it. The two branches carry next to no spin.", "Spins at the conduction edge: the band's two branches lie 105 meV apart. The edge is a valley away from the k-points at which time reversal makes them meet, so it has no linear coefficient. Of such points the band comes nearest to the edge at the zone-boundary point k = (0.5, 0, 0.5), 56 meV higher, near which its branches part by 2αk, with α of 0.14 eV Å along [0 1 0], 0.11 along [1 0 0], and next to nothing at right angles to both.", "The remaining notes are on the crystal's structure and ground state.", "Without spin–orbit coupling, a narrow gap in r²SCAN of a compound of Sb, Te, Hg or Tl can be too wide as well as too narrow."]}, "run_times": {"this_property": ["r²SCAN+SOC single point with band energies (5 atoms, 147 k-points, with a search for the band edges over many further k-points): 18 s on 16 vCPUs (AMD EPYC)."]}}